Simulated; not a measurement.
{"step": "CHCHCHC* + O* → CCHCHC* + OH*", "face": "Ir(111)", "about": "Part of a network of reactions for the thermal atomic layer deposition of Ir on itself. The slab was cut from the crystal at rev-vdW-DF2's lattice (a = 3.859 Å), and is 11.1 Å thick, with its lowest 67% of atoms held. In rev-vdW-DF2's tests of this slab with Cl, CO and an adatom, a finer k-mesh than the energies' moved an energy of adsorption by up to 0.02 eV (1.0%), a wider cell (where the site was the same) by 0.05 eV (2.3%), and more held layers by 0.06 eV (2.9%), where the percentages are of those energies' mean size.", "method": "Plane-wave PAW DFT in our DFT code. rev-vdW-DF2 made the structures and vibrations, from starts that learned potentials proposed, and r²SCAN+rVV10, optB88-vdW and RPBE are single points on those structures. optB88-vdW is close kin to rev-vdW-DF2, so their agreement shows little, and RPBE has no dispersion, so it binds large fragments too weakly. A star marks what is adsorbed. Each fragment is alone in its cell on a clean face, where a film that grows is crowded and rough. Energies are electronic, with no zero-point energy unless they say so. The slab is Ir96, with its lowest 64 atoms held, in a cell of 1.03 nm² by 27.5 Å, with a dipole correction. Its k-mesh is 2×2 shifted for structures and 3×3 shifted for energies, which are extrapolated from a Gaussian smearing of 0.2 eV. Each energy had a search for lower electronic states. rev-vdW-DF2's also tested for a magnet, and the other methods have spin only where it found one. Wavenumbers are with the slab held still, so by the reduced mass the stretch of a bond to one of its atoms is too low, by up to about half where that atom is much the lighter. Reactants and products are each at their lowest found, and apart, from runs that aren't among those timed here. Atoms count as bonded within 1.22 times the sum of their covalent radii plus 0.1 Å, and hollows of different stacking aren't told apart.", "search": "The learned potential PET-MAD began 18 scans and 40 guesses with the bonds half made, and refined the lowest, which it also tried at 24 other places. Another learned potential climbed from 32 copies of the lowest tops. DFT tried 4 of the lowest paths, and a lower one may exist. Moves between sites and conformers are taken to be faster than the step. One calculator jumped between all these structures, which is the likely cause of any warning on its trajectory's energy.", "known_errors": ["Against 15 barriers of small molecules on Ru, Rh, Ir and NiAl, derived from measurements (three are those of functionals that match molecular beams, one of them RPBE), the mean absolute error was 0.41 eV (46% of the mean size) in rev-vdW-DF2, 0.50 (55%) in r²SCAN+rVV10, 0.35 (39%) in optB88-vdW and 0.16 (18%) in RPBE. On average rev-vdW-DF2 put the 7 from the gas 0.56 eV (77%) too low, the 5 splittings on the surface 0.29 eV (31%) too low and the 3 recombinations 0.28 eV (22%) too high. In rev-vdW-DF2, 29 differences between them of over 0.2 eV (0.87 on average) were 58% off, and 86% had the right sign. So rev-vdW-DF2 missed our pass mark (0.2 eV and 25%, with differences under 50% off and 85% right in sign). RPBE met it. Trends between faces are barely tested. No measured case had a halogen, a precursor or a large ligand, or was on Mo or a silicide.", "A random 162 steps were searched again on PET-MAD alone, about three times as hard and from another seed. In rev-vdW-DF2 its top was over 0.1 eV lower (about 14% of a typical barrier) in 24, and that much higher in 11. Only 10 of the lower ones were converged saddles that lead to the products, and those were at most 0.5 eV lower.", "As a test of the program alone, VASP made r²SCAN+rVV10 single points on the same structures for 1099 steps of smaller fragments without spin. Its barriers differed from our DFT code's by a mean 0.004 eV (0.6% of their mean size), and by at most 0.03."], "outcome": "The top is a saddle that was converged on DFT's forces, with a negative curvature along its mode. DFT relaxations from its two sides gave the structures before and after it. Those could stop at 0.05 eV/Å, so either may be a shelf and no true minimum.", "top_above_the_reactants_eV": {"rev-vdW-DF2": 1.43, "r²SCAN+rVV10": 1.49, "optB88-vdW": 1.51, "RPBE": 1.48, "range": "0.08 eV, 5% of their mean size (0.08 eV without RPBE)"}, "reaction_energy_eV": {"rev-vdW-DF2": -0.02, "r²SCAN+rVV10": -0.06, "optB88-vdW": 0.04, "RPBE": -0.02, "range": "0.10 eV, of values near zero (0.10 eV without RPBE)", "signs": "differ"}, "rates": {"about": "By transition-state theory, at kT/h over the highest in free energy of the top and the two sides, with no tunnelling, diffusion or count of equivalent paths. Where two fragments meet, a constant is per site, and is to be multiplied by both coverages. The adsorbate's atoms vibrate harmonically on a rigid slab, with imaginary modes and those under 50 cm⁻¹ raised to that, which understates the entropy of what is loosely bound.", "°C": [200, 300, 400], "forward": {"rev-vdW-DF2_zero_point_change_to_the_top_eV": -0.16, "rev-vdW-DF2_prefactor_over_the_top_at_300_°C_per_s": "1.4e+13", "log10_rate_constant_per_s": {"rev-vdW-DF2": [-0.4, 2.0, 3.8], "r²SCAN+rVV10": [-1.1, 1.5, 3.3], "optB88-vdW": [-1.3, 1.3, 3.1], "RPBE": [-1.0, 1.5, 3.3], "range": [0.9, 0.7, 0.7], "range_without_RPBE": [0.9, 0.7, 0.7]}}, "backward": {"rev-vdW-DF2_zero_point_change_to_the_top_eV": -0.16, "rev-vdW-DF2_prefactor_over_the_top_at_300_°C_per_s": "5.7e+12", "log10_rate_constant_per_s": {"rev-vdW-DF2": [-1.0, 1.5, 3.2], "r²SCAN+rVV10": [-2.1, 0.5, 2.4], "optB88-vdW": [-1.2, 1.3, 3.0], "RPBE": [-1.6, 0.9, 2.7], "range": [1.1, 1.0, 0.8], "range_without_RPBE": [1.1, 1.0, 0.8]}}}, "in_rev-vdW-DF2": {"apart": {"CHCHCHC*": "C to 3 Ir; C to 1 Ir (×2); C to 2 Ir", "O*": "O to 3 Ir", "CCHCHC*": "C to 3 Ir (×2); C to 1 Ir (×2)", "OH*": "O to 2 Ir"}, "along_the_path": {"before": {"eV_against_the_top_on_the_structures_mesh": -1.14, "parting_C6–H7_Å": 1.1, "forming_H7–O8_Å": 2.45, "bonded": "C to 3 Ir; C to 1 Ir (×2); C to 2 Ir; O to 3 Ir"}, "top": {"eV_against_the_top_on_the_structures_mesh": 0.0, "parting_C6–H7_Å": 1.38, "forming_H7–O8_Å": 1.29, "bonded": "C to 3 Ir (×2); C to 1 Ir (×2); O to 2 Ir"}, "after": {"eV_against_the_top_on_the_structures_mesh": -0.86, "parting_C6–H7_Å": 2.34, "forming_H7–O8_Å": 0.98, "bonded": "C to 3 Ir (×2); C to 1 Ir (×2); O to 2 Ir"}}, "at_the_top": {"bonds_to_the_slab_Å": {"C1–Ir(s)": [1.99, 2.02, 2.1], "C2–Ir(s)": [2.23], "C4–Ir(s)": [2.22], "C6–Ir(s)": [2.02, 2.15, 2.24], "O8–Ir(s)": [2.04, 2.19]}, "own_bonds_Å": {"C1–C2": 1.44, "C2–H3": 1.09, "C2–C4": 1.49, "C4–H5": 1.09, "C4–C6": 1.45, "C6–H7": 1.38}, "bader_charge_e": -1.23, "bader_charges_e": {"C1": -0.38, "C2": -0.04, "H3": 0.08, "C4": -0.06, "H5": 0.07, "C6": -0.47, "H7": 0.4, "O8": -0.84}, "work_function_eV": {"clean": 5.75, "with_it": 5.12}, "d_band_centre_of_the_bonded_atoms_when_clean_eV": -2.13, "largest_move_of_a_slab_atom_Å": 0.16, "wavenumbers_cm-1": "1613i 222 252 271 335 372 401 463 493 500 529 589 736 806 865 909 945 1083 1143 1216 1306 1371 3052 3068", "structure_Å": "C1 0.00 0.00 1.33; C2 -1.18 0.03 2.14; H3 -1.36 0.77 2.92; C4 -1.93 -1.26 2.15; H5 -2.64 -1.46 2.96; C6 -1.20 -2.32 1.47; H7 -0.50 -3.39 1.96; O8 0.10 -4.46 1.56; Ir(s) 0.09 -1.59 0.09; Ir(s) -1.47 0.85 0.09; Ir(s) 1.37 0.81 0.14; Ir(s) -2.82 -1.53 0.13; Ir(s) -1.44 -3.95 0.09; Ir(s) 1.39 -3.94 0.06"}}, "run_times": ["a search for a fragment's poses with the learned potential PET-MAD (103 atoms): 300 s on 16 vCPUs (AMD EPYC).", "a search for a step's saddles with the learned potential PET-MAD (104 atoms): 2,052 s on 16 vCPUs (AMD EPYC).", "rev-vdW-DF2 search for a saddle and its ends in our DFT code, with the learned potential PET-MAD choosing the steps, 2 runs (104 atoms): 531 to 1,005 s each on 16 vCPUs (AMD EPYC).", "rev-vdW-DF2 relaxation of a slab in our DFT code (96 atoms): 58 s on 16 vCPUs (AMD EPYC).", "rev-vdW-DF2 single point on a slab in our DFT code, with a search for lower electronic states, 3 runs (96 to 104 atoms): 30 to 457 s each on 16 vCPUs (AMD EPYC).", "r²SCAN+rVV10 single point on a slab in our DFT code, with a search for lower electronic states, 2 runs (96 to 104 atoms): 206 to 261 s each on 16 vCPUs (AMD EPYC).", "optB88-vdW single point on a slab in our DFT code, with a search for lower electronic states, 2 runs (96 to 104 atoms): 52 to 88 s each on 16 vCPUs (AMD EPYC).", "RPBE single point on a slab in our DFT code, with a search for lower electronic states, 2 runs (96 to 104 atoms): 39 to 68 s each on 16 vCPUs (AMD EPYC).", "searches for saddles and their ends with a learned potential, and not DFT (104 atoms): 16 s on one shared H100.", "rev-vdW-DF2 force constants of an adsorbate by finite differences in our DFT code, 2 runs (104 atoms): 480 to 576 s each on 16 vCPUs (AMD EPYC)."]}